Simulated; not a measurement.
{"formula": "BaC2O4", "space_group": "P-1", "property": "band gap under pressure", "method": {"name": "r²SCAN, from cells of slightly less and more volume with the shape and atoms relaxed, at 0 K", "program": "dft", "known_error": "In our tests of r²SCAN on nine mostly stiff crystals without moments, the gap's dE/d ln V was on average 1.0 eV from the measured one and its dE/dP 7 meV per GPa, though a soft crystal's error per GPa can be many times that."}, "notes": ["The remaining notes are on the crystal's structure and ground state.", "The gap in r²SCAN is typically 20 to 30% too narrow, by our tests."], "caution": "Some of these results are doubtful; see the notes after them.", "structure": {"cell": {"a": 4.551, "b": 5.12, "c": 8.813, "alpha": 79.38, "beta": 87.11, "gamma": 84.91}, "sites": [["Ba", "2i", 0.1458, 0.5073, 0.2532], ["C", "2i", 0.3659, 0.9994, 0.5601], ["C", "2i", 0.3703, 0.1009, 0.0174], ["O", "2i", 0.2025, 0.2124, 0.552], ["O", "2i", 0.2084, 0.0333, 0.1349], ["O", "2i", 0.3376, 0.7867, 0.6538], ["O", "2i", 0.3426, 0.3215, 0.9267]], "relaxed_in": "r²SCAN", "starting_structure": "a calculated one from the Materials Project"}, "values": {"gap_slope_with_pressure_meV_per_GPa": -108, "gap_slope_with_log_volume_eV": 2.17, "least_direct_gap_slope_with_log_volume_eV": null, "hydrostatic_bulk_modulus_GPa": 20.0}, "ground_state": {"method": "r²SCAN", "program": "dft", "energy_above_hull_meV_per_atom": 77, "band_gap_eV": 3.58, "magnetic_order": "none"}, "notes_on_the_results": {"notes": ["With 2% less and more volume (steps of 0.02 in ln V), and the shape and atoms relaxed, the pressure changes by +0.33 and −0.47 GPa, which is a bulk modulus of 20.0 GPa. Each 1% of volume changes a by 0.31%, b by −0.23% and c by 1.12%, and the angles too.", "The r²SCAN gap changes by −42 meV when squeezed and by +44 meV when stretched, so dE/d ln V is 2.17 eV and dE/dP is −108.2 meV per GPa.", "The least direct gap changes by −25 meV when squeezed and by +35 meV when stretched. Those make no single slope. The squeezed side alone gives a dE/d ln V of 1.27 eV and the stretched side 1.74, and neither counts as a result.", "The remaining notes are on the crystal's structure and ground state.", "The crystal's relaxation began in space group P-1 with 28 atoms in the primitive cell, and ended within 0.03 Å of a smaller cell in that group."]}, "run_times": {"this_property": ["r²SCAN relaxation in a fixed cell, 11 runs (14 atoms, 192 k-points): from 16 s (1 step) to 38 s (5 steps) on 16 vCPUs, summing to 5.2 min.", "r²SCAN single point with band energies, 3 runs (14 atoms): from 7 s (48 k-points, bands at 84 k-points) to 21 s (60 k-points, bands at 90 k-points) on 16 vCPUs (Intel Xeon), summing to 39 s.", "Together these used 94 vCPU-minutes."]}}